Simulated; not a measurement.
{"formula": "CaBi2O4", "space_group": "C2/m", "property": "large polarons", "method": {"name": "r²SCAN+rVV10, by Fröhlich's model and Feynman's solution of it, from the band masses, the Born charges and the vibrations at Γ, with the response to a field in r²SCAN", "program": "dft", "known_error": "In our tests on six simple semiconductors and halides, the electrons' coupling lay within 20% of the value that follows from measurements in five (listed by Devreese, arXiv:cond-mat/0004497) and was half of it in CuCl (whose measured phonon we took from memory), and holes, edges of d or f bands and compounds of Pb, Bi or Po weren't tested."}, "notes": ["Spin–orbit coupling is left out. Where an edge is made of the levels of Bi, other than s levels, it can change that carrier's mass severalfold, and the other values change with the mass.", "Masses are in electron masses, at the polar phonons' energy from each band edge, and α is the Fröhlich coupling. The model leaves out short-range forces, which can trap a carrier whatever its α.", "Here k is in the reciprocal vectors of the cell that is given.", "The remaining notes are on the crystal's structure and ground state.", "Without spin–orbit coupling, a wide gap in r²SCAN+rVV10 of an oxide of Bi is typically within about 10% of the measured edge of absorption."], "structure": {"cell": {"a": 11.121, "b": 3.51, "c": 6.598, "beta": 113.29}, "sites": [["Ca", "2a", 0, 0, 0], ["Bi", "4i", 0.2093, 0, 0.726], ["O", "4i", 0.1849, 0, 0.3251], ["O", "4i", 0.3677, 0, 0.0448]], "relaxed_in": "r²SCAN+rVV10", "starting_structure": "a calculated one from the Materials Project"}, "values": {"electron_frohlich_coupling": 2.05, "electron_polaron_binding_meV": 111, "electron_polaron_mass_m_e": 0.77, "hole_frohlich_coupling": 5.07, "hole_polaron_binding_meV": 288, "hole_polaron_mass_m_e": null, "mean_longitudinal_polar_phonon_meV": 52}, "ground_state": {"method": "r²SCAN+rVV10", "program": "dft", "energy_above_hull_meV_per_atom": 24, "magnetic_order": "none"}, "notes_on_the_results": {"notes": ["ε∞ is 4.68 and ε₀ is 26.2, and 1/ε∞ − 1/ε₀, as a mean over directions, is 0.170. The longitudinal polar modes that screen most lie between 20 and 70 meV. One mean stands for them only roughly.", "Electrons, at the zone-boundary point k = (1, 0, 0): the conductivity mass is 0.50, and α uses ⟨√m⟩² = 0.53. Summed over the polar modes, α is 2.05, and with a mean phonon of 52 meV the length √(ħ/2mω) is 11.7 Å. The polaron is bound by 111 meV, and its mass is 0.77. By direction and band, the masses run from about 0.34 to 1.1 or more, so one mass stands for them only roughly.", "Holes, at a point near k = (0.31, 0, −0.18): the conductivity mass is 2.8, and α uses ⟨√m⟩² = 3.3. Summed over the polar modes, α is 5.07, and with a mean phonon of 53 meV the length √(ħ/2mω) is 4.7 Å. The polaron is bound by 288 meV, and its mass is 20. With the band's anisotropy, the coupling is taken to add to the polaron's mass as α = 6.12 would in a round band. By direction and band, the masses run from about 1.3 to 7.3 or more, so one mass stands for them only roughly. The polaron's mass counts as no value, since at so strong a coupling it rises steeply with any error in α, and the carrier may trap itself. Another valley at a point near k = (0, 0.3, 0), 0.12 eV further from the gap, is left out.", "The remaining notes are on the crystal's structure and ground state.", "The crystal's relaxation began in space group C2/m with 14 atoms in the primitive cell, and ended within 0.03 Å of a smaller cell in that group.", "The crystal lies 24 meV per atom above another structure of this formula, one from the Materials Project in space group C2/c."]}, "run_times": {"this_property": ["r²SCAN+rVV10 finite-difference Γ-point phonons with their ground state (7 atoms, 120 k-points): 33 s on 16 vCPUs (AMD EPYC).", "r²SCAN DFPT permittivity and Born charges with their ground state (7 atoms, 120 k-points, further k-points of its own for the field's response): 10 s on 16 vCPUs (AMD EPYC).", "r²SCAN+rVV10 single point with band energies, 4 runs (7 atoms, 80 k-points): from 5 s (bands at 9 k-points) to 12 s (bands at 105 k-points) on 4 vCPUs (AMD EPYC), summing to 32 s.", "r²SCAN+rVV10 single point with band energies (7 atoms, 80 k-points, bands at 196 k-points): 6 s on 16 vCPUs (AMD EPYC).", "Together these used 15 vCPU-minutes."]}}